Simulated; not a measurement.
{"formula": "Ca2MnAlO6", "space_group": "P2_1/c", "property": "electric field gradients and quadrupole couplings", "method": {"name": "r²SCAN+U (U = 1.7 eV on Mn)", "program": "dft", "known_error": "In our tests on 74 crystals, none a known magnet or with a U, 83 quadrupole couplings lay typically 10% from the measured ones, but small ones can be far off, and in four salts with nearly degenerate d orbitals Fe's Mössbauer splittings were mostly 1.6 to 3 times too large."}, "notes": ["The gradients are for atoms at rest. Vzz is the tensor's principal value of largest size. A coupling is the size of eQVzz/h, for the isotope's tabulated quadrupole moment Q (Stone, IAEA, INDC(NDS)-0833, 2021). A site's number counts its element's sites in the structure's order.", "The gradients are those of the magnetic state, whose order, uneven filling of the orbitals or slight distortion can give a site a gradient or an asymmetry that the structure's symmetry forbids. Where it makes a site's atoms differ, the largest is given. An NQR line leaves out the hyperfine field of that order, which would split it.", "The remaining notes are on the crystal's structure and ground state.", "r²SCAN+U can choose the wrong magnetic order, or give one to a crystal that really has none."], "caution": "Some of these results are doubtful; see the notes after them.", "structure": {"cell": {"a": 5.263, "b": 5.261, "c": 9.117, "beta": 125.25}, "sites": [["Ca", "4e", 0.2528, 0.017, 0.7501], ["Mn", "2a", 0, 0, 0], ["Al", "2d", 0.5, 0, 0.5], ["O", "4e", 0.2045, 0.0053, 0.25], ["O", "4e", 0.2488, 0.7259, 0.0233], ["O", "4e", 0.2977, 0.226, 0.0234]], "relaxed_in": "r²SCAN+U (U = 1.7 eV on Mn)", "starting_structure": "a calculated one from the Alexandria database"}, "values": {"sites": {"Ca": {"Vzz_1e21_V_per_m2": 1.54, "asymmetry": 0.99, "isotope": "43Ca", "quadrupole_coupling_size_MHz": 1.52, "highest_NQR_line_MHz": 0.292}, "Mn": {"Vzz_1e21_V_per_m2": 0.17, "asymmetry": 0.91, "isotope": "55Mn", "quadrupole_coupling_size_MHz": 1.38, "highest_NQR_line_MHz": 0.372}, "Al": {"Vzz_1e21_V_per_m2": -0.06, "asymmetry": 0.93, "Vzz_axis": "at 17° to its shortest bond (to O)", "isotope": "27Al", "quadrupole_coupling_size_MHz": 0.205, "highest_NQR_line_MHz": 0.055}, "O1": {"Vzz_1e21_V_per_m2": 4.8, "asymmetry": 0.17, "isotope": "17O", "quadrupole_coupling_size_MHz": 2.97, "highest_NQR_line_MHz": 0.886}, "O2": {"Vzz_1e21_V_per_m2": 4.78, "asymmetry": 0.08, "isotope": "17O", "quadrupole_coupling_size_MHz": 2.96, "highest_NQR_line_MHz": 0.887}, "O3": {"Vzz_1e21_V_per_m2": 4.87, "asymmetry": 0.08, "isotope": "17O", "quadrupole_coupling_size_MHz": 3.01, "highest_NQR_line_MHz": 0.903}}}, "ground_state": {"method": "r²SCAN+U", "program": "dft", "energy_above_hull_meV_per_atom": 60, "magnetic_order": "ferromagnetic"}, "notes_on_the_results": {"notes": ["At Al, a coarser mesh of k-points changes the gradient by 9%.", "By Löwdin's projections, Al's p orbital along the axis of Vzz holds 0.46 electrons, and the two across it 0.46 each on average. These counts move charge from anions to cations, so they compare only between sites with like neighbours, and to about 0.03 electron. In our tests an imbalance of under 0.2 electron followed the gradient poorly.", "At Ca, Mn, O1, O2 and O3, a coarser mesh of k-points may change the gradient by up to a quarter, or by 0.04 × 10²¹ V/m² where it is small.", "Where the asymmetry is near 1, Vzz's sign and axis say little.", "The remaining notes are on the crystal's structure and ground state.", "The electrons with a U may settle in several states, and this is the lowest that a search found in this cell.", "The crystal comes out as a metal with its U, which suits insulators: a U favours moments, and an order of charges or orbitals that would open a gap can be missed."]}, "run_times": {"this_property": ["r²SCAN+U single point with electric field gradients, 2 runs (20 atoms, spin-polarised): 54 s (420 k-points) and 93 s (864 k-points) on 16 vCPUs (AMD EPYC).", "r²SCAN+U single point (20 atoms, 480 k-points, spin-polarised): 71 s on 16 vCPUs (AMD EPYC).", "Together these used 58 vCPU-minutes."]}}